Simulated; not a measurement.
{"formula": "BaSr3Pt", "space_group": "Pmn2_1", "property": "relaxed structure and formation energy", "method": {"name": "r²SCAN+rVV10", "program": "our DFT code", "known_error": "On layered crystals in our tests, it missed measured formation enthalpies by 0.08 eV per atom and volumes by 1.9% on average. Its competing phases and elements may have used any of our builds. Put on one zero, their energies agreed within 0.13 meV per atom in nine of ten, but about one magnetic run in fifty ended in another state."}, "notes": ["A learned potential took the relaxation's first steps, and DFT finished it. No distortion of lower symmetry was looked for, except any that an order of spins or orbitals brings, so the crystal may be unstable against one.", "The values with spin–orbit coupling rest on a further run, with no atom moved. All the others leave it out. In our tests on six compounds, our DFT code and VASP differed by 0.01 eV per atom on average in the coupling's effect on the formation energy.", "The hull is built from a list of measured and predicted phases of these elements, in the same method. Most of those were relaxed by a learned potential and then loosely by DFT, which in a few left the potential's cell as it was.", "In our tests the cohesive energies of 22 transition metals missed by 0.4 eV per atom on average, and a compound carries its elements' errors in proportion.", "The states at the Fermi level are averaged over about 0.1 eV.", "A label such as Sr1 counts that element's sites, in the structure's order.", "The formation energy is relative to bcc Ba, fcc Sr (ferromagnetic in r²SCAN+rVV10, unlike the real metal; the moments lower that metal by about 8 meV per Sr atom) and fcc Pt."], "caution": "Some of these results are doubtful; see the notes after them.", "values": {"formation_energy_eV_per_atom": -0.432, "energy_above_hull_meV_per_atom": 5, "cohesive_energy_eV_per_atom": 3.27, "band_gap_eV": 0.0, "states_at_fermi_level_per_eV_per_atom": 0.57, "unenhanced_sommerfeld_coefficient_mJ_per_K2_per_mol_of_atoms": 1.35, "density_g_per_cm3": 4.27, "volume_Å3_per_atom": 46.31, "magnetic_order": "none", "formation_energy_with_spin_orbit_eV_per_atom": -0.405, "band_gap_with_spin_orbit_eV": 0.0, "states_at_fermi_level_with_spin_orbit_per_eV_per_atom": 0.59, "dimensions_of_bonding": 2, "is_polar": true, "nearest_neighbours_Å": {"Sr–Pt": 2.95, "Ba–Pt": 3.02}, "neighbours": {"Ba": "1 Pt at 3.02 Å", "Sr1": "1 Pt at 2.95 Å", "Sr2": "2 Pt at 3.03 and 3.04 Å (134° apart)", "Pt": "5 Sr (1 at 2.95, 2 at 3.03 and 2 at 3.04 Å) and 1 Ba at 3.02 Å"}, "lowest_mixture_of_other_formulas": [{"formula": "Sr6Pt", "space_group": "Pnma", "share_of_atoms": 0.509, "formation_energy_eV_per_atom": -0.323, "structure_is_from": "Alexandria"}, {"formula": "Ba2SrPt", "space_group": "Immm", "share_of_atoms": 0.4, "formation_energy_eV_per_atom": -0.539, "structure_is_from": "our own calculations"}, {"formula": "Sr7Pt3", "space_group": "Pnma", "share_of_atoms": 0.091, "formation_energy_eV_per_atom": -0.628, "structure_is_from": "the Materials Project"}], "energy_above_that_mixture_meV_per_atom": 5}, "structure": {"cell": {"a": 8.596, "b": 7.548, "c": 7.137}, "sites": [["Ba", "2a", 0, 0.1702, 0], ["Sr", "2a", 0, 0.8189, 0.4788], ["Sr", "4b", 0.2493, 0.3432, 0.4875], ["Pt", "2a", 0, 0.5012, 0.2369]], "relaxed_in": "r²SCAN+rVV10", "before_relaxation": {"source": "a calculated one from the Alexandria database", "space_group": "Pmn2_1", "cell": {"a": 8.636, "b": 7.587, "c": 7.169}, "sites": [["Ba", "2a", 0, 0.1664, 0], ["Sr", "2a", 0, 0.8202, 0.4828], ["Sr", "4b", 0.2492, 0.3431, 0.4904], ["Pt", "2a", 0, 0.5023, 0.2407]]}}, "notes_on_the_results": {"notes": ["The strongest bonds, judged by their lengths, form layers, and the shortest contact between those is Ba–Sr at 4.33 Å.", "Another structure of this formula, one from OQMD in space group I4mm, lies 5 meV per atom below the crystal. That structure has a formation energy of −0.437 eV per atom and 46.5 Å³ per atom, and is listed with 5 atoms in its primitive cell. On its own mesh of k-points, that structure's gap is zero in r²SCAN+rVV10.", "No moments survive from a start with parallel spins.", "The Ba–Sr contact of 4.33 Å isn't counted as a bond, but is at most 5% longer than the mean of the bonds in the metals Ba and Sr, so the crystal's bonding may well be three-dimensional after all."]}, "run_times": {"relaxation_and_ground_state": ["The learned potential PET-MAD, first guess at the structure, which DFT may not use (10 atoms): 12 s on 4 vCPUs (Intel Xeon).", "Our DFT code, r²SCAN+rVV10 single point, 2 runs (10 atoms): 30 s (72 k-points, light settings) and 3.7 min (24 k-points, spin-polarised) on 4 vCPUs (Intel Xeon).", "Our DFT code, r²SCAN+rVV10 single point (10 atoms, 72 k-points, spin-polarised, light settings): 13 s on 16 vCPUs (AMD EPYC).", "Our DFT code, r²SCAN+rVV10 relaxation, 2 runs (10 atoms): 11 s (200 k-points, 2 steps) and 47 s (96 k-points, 5 steps) on 16 vCPUs.", "Our DFT code, r²SCAN+rVV10 single point with band energies (10 atoms, 96 k-points, bands at 126 k-points): 31 s on 16 vCPUs (Intel Xeon).", "Our DFT code, r²SCAN+rVV10 single point with density of states (10 atoms, 54 k-points, 432-point k-mesh for the density of states): 27 s on 16 vCPUs (Intel Xeon).", "Our DFT code, r²SCAN+rVV10+SOC single point with density of states (10 atoms, 54 k-points, 432-point k-mesh for the density of states): 1.7 min on 16 vCPUs (Intel Xeon).", "Together these used 79 vCPU-minutes."]}}